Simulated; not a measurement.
{"formula": "CsRbHfSe3", "space_group": "C2/c", "property": "Bader charges", "method": {"name": "r²SCAN+rVV10, with Bader's analysis of the density", "program": "our DFT code", "known_error": "In our tests on over 100 crystals, our DFT code's and VASP's mean charges of an element differed by 0.01 e in the median, and by about 0.3 e at most, in perchlorates, where our DFT code's match a calculation with all the electrons."}, "notes": ["A Bader charge is not an oxidation state: in a salt it's usually smaller, and in an alloy it also counts how the atoms share the space.", "Our own script averages the atoms' charges, and gives any maximum of the density on a bond between two like atoms of a non-metal or metalloid to those atoms.", "The values leave out spin–orbit coupling.", "The remaining notes are on the crystal's structure and ground state.", "The gap in r²SCAN+rVV10 is typically 20 to 30% too narrow, by our tests."], "structure": {"cell": {"a": 7.708, "b": 16.079, "c": 7.102, "beta": 106.35}, "sites": [["Cs", "4e", 0, 0.2508, 0.25], ["Rb", "4e", 0, 0.599, 0.25], ["Hf", "4e", 0, 0.9559, 0.25], ["Se", "4e", 0, 0.8006, 0.25], ["Se", "8f", 0.2187, 0.0456, 0.5121]], "relaxed_in": "r²SCAN+rVV10", "starting_structure": "a calculated one from the Alexandria database"}, "values": {"mean_charges_e": {"Cs": 0.81, "Rb": 0.8, "Hf": 2.05, "Se": -1.22}, "mean_basin_volumes_Å3": {"Cs": 41.5, "Rb": 29.0, "Hf": 14.9, "Se": 41.9}}, "ground_state": {"method": "r²SCAN+rVV10", "program": "our DFT code", "energy_above_hull_meV_per_atom": 36, "magnetic_order": "none"}, "run_times": {"this_property": ["Our DFT code, r²SCAN+rVV10 single point with Bader charges (12 atoms, 108 k-points): 23 s on 16 vCPUs (Intel Xeon)."]}}